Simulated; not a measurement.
{"formula": "YPtSb", "space_group": "F-43m", "property": "an insulator's quasiparticle gap, as photoemission measures it", "method": {"name": "G₀W₀, starting from the crystal as relaxed in r²SCAN", "program": "dft", "settings": {"start": "PBE"}, "as_run": ["G₀W₀ from PBE, by the DFT code, on the structure that r²SCAN relaxed in the DFT code, with the screening's full dependence on frequency and without spin–orbit coupling or phonons."], "by_quantity": ["band gap, least direct gap: G₀W₀ from PBE"], "in_general": "One step of many-body perturbation theory corrects a starting functional's band edges for screened exchange and correlation. Excitons, phonons and spin–orbit coupling, which usually lower absorption edges, are left out. Started from r²SCAN it averaged 0.1 eV above 24 simple solids' measured gaps, and started from HSE06 0.3, scattering by 0.2. From r²SCAN, shallow filled d levels left gaps too narrow, by 1.4 eV in CuCl and 0.5 in ZnO, probably partly because our basis is incomplete. The DFT code calculates the quasiparticle levels. Our own scripts extrapolate them in plane waves and k-points, interpolate the corrections onto the crystal's denser bands, and for heavy atoms may estimate spin–orbit coupling from its effect in r²SCAN.", "caveats": ["One step of GW depends on its start. From PBE it usually leaves gaps too narrow, most with shallow filled d levels, or where it more than doubles PBE's gap."]}, "notes": ["G₀W₀ from PBE, by the DFT code, on the structure that r²SCAN relaxed in the DFT code, with the screening's full dependence on frequency and without spin–orbit coupling or phonons."], "caution": "Some of these results are doubtful; see the notes after them.", "values": {"band_gap_by_G₀W₀_from_PBE_in_eV": 0.39, "least_direct_gap_by_G₀W₀_from_PBE_in_eV": 0.39, "excess_of_the_least_direct_gap_over_the_band_gap_by_G₀W₀_from_PBE_in_eV": 0}, "structure": {"cell": {"a": 6.585}, "sites": [["Y", "4a", 0, 0, 0], ["Pt", "4c", 0.25, 0.25, 0.25], ["Sb", "4b", 0.5, 0.5, 0.5]], "relaxed_in": "r²SCAN", "starting_structure": "a measured one from the Crystallography Open Database"}, "notes_on_the_results": {"notes": ["Band gap by G₀W₀: 0.39 eV, direct, at Γ.", "In PBE, G₀W₀'s two edge states lie 0.20 eV apart. With bare exact exchange in place of PBE's exchange and correlation they would lie 4.2 eV apart, so screening takes back 3.8 eV. The quasiparticles' weights Z are 0.74 at the top and 0.75 at the bottom.", "Convergence: 216 k-points, with the screening and the empty bands cut off at 100 eV, give an unconverged 0.51 eV. Extrapolating the mesh, from 64 and 216 points, changes that by +0.01 eV. Extrapolating the basis, by runs with harder PAW files and cutoffs of up to 400 eV on a coarser mesh, and by a remainder that is fitted to higher cutoffs in small cells, changes it by −0.13 eV. The numerical error is about ±0.06 eV, mostly from the basis.", "So narrow a gap in PBE screens too strongly, and one step of GW from it is unreliable. Spin–orbit coupling narrows r²SCAN's gap by 0.20 eV."], "on_the_method": {"caveats": ["So narrow a gap in PBE screens too strongly, and one step of GW from it is unreliable.", "The numerical error is about ±0.06 eV, mostly from the basis."], "uncertainty_of_the_calculation": {"band gap": "0.06 eV"}}}, "run_times": {"this_calculation": ["G₀W₀@PBE quasiparticle energies with their ground state, 6 runs (3 atoms): from 5 s (2×2×2 k-mesh, 184 bands, 100 eV screening cutoff) to 3.0 min (2×2×2 k-mesh, 1,322 bands, 400 eV screening cutoff) on 4 vCPUs (Intel Xeon), summing to 6.6 min.", "r²SCAN single point with band energies, 2 runs (3 atoms): 4 s (7×7×7 k-mesh, bands at 13 k-points) and 4 s (6×6×6 k-mesh, bands at 7 k-points) on 4 vCPUs (Intel Xeon).", "r²SCAN+SOC single point with band energies, 2 runs (3 atoms, 6×6×6 k-mesh): 7 s (bands at 7 k-points) and 9 s (with a search for the band edges over many further k-points) on 4 vCPUs (Intel Xeon).", "Together these used 28 vCPU-minutes."]}}